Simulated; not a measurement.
{"subject": "a clean grain boundary", "material": "Mo (bcc)", "boundary": "Σ3 (44-5)/(-2-27)[1-10] asymmetric tilt boundary", "method": "Plane-wave PAW DFT in our DFT code, at 0 K, without vibrations or spin–orbit coupling. The cell is a periodic bicrystal of 132 atoms, with two equivalent boundaries about 14 Å apart. r²SCAN relaxed its atoms (to 0.01 eV/Å, from a shaken start in place of the program's test for saddles) and its third vector, with the other two held at r²SCAN's bulk lattice. The boundary's energy is the bicrystal's excess over the perfect crystal, on the same k-points in the plane. The work of separation is the energy to part one boundary into two faces in the same repeat, so it has no plastic work and no larger reconstruction. The faces are as the cut leaves them, and may keep part of the boundary. r²SCAN relaxed the faces on a coarser mesh, and their energy is on the bicrystal's. The values in PBEsol and RPBE are single points on r²SCAN's structures, scaled evenly to each method's own bulk volume. The bicrystal's mesh has 48 k-points, a Gaussian smearing of 0.15 eV is extrapolated to none, and the smooth cutoff's middle is 450 eV in r²SCAN, 450 eV in PBEsol and 450 eV in RPBE. The search for lower electronic states was on for these energies.", "search": "Potentials only proposed the structures. 1,378 trials, many with annealing, varied the grains' slide and the boundary's number of atoms, in one coincidence cell alone. Most ran on the learned potential NEP89, and the learned potential PET-MAD ranked the best. The first two searches, which were independent, ended on the same energy. No other form came close on the potential, and r²SCAN relaxed this one. The cut is the weakest that the potential found among 104 flat and wavy ones, with the two weakest compared in r²SCAN.", "lab_check": "This sort missed its lab check, of clean boundaries in metals. The median of three of our higher-energy boundaries stood for a polycrystal. The energies were measured hot, and ours are at 0 K. Works of separation are unchecked.", "our_tests": "These are of samples from all our crystals. Of 62 boundaries searched again, about three times as long and from other seeds, 4 fell by 3 to 5% in energy and no other by over 1%. In 30, grains 1.7 times as thick changed the energy by 1.3% on average (at most 6.5%), and the excess volume by 0.03 Å (10% of its mean). Relaxing 13 again, with no symmetry and the program's own tolerances and test for saddles, left 12 within 0.5%, while one grain of the other transformed. On six, VASP's r²SCAN was within 3% of our DFT code's in the work of separation, and in the energy within 4%, or 0.003 J/m² for a twin of 0.02.", "geometry": {"disorientation_deg": 60.0, "lower_grain's_directions": {"x": "[1-10]", "y": "[-5-5-8]"}, "r²SCAN_lattice_constants_A": [3.151, 3.151, 3.151], "in_series": ["the misorientation of the (111) twin, on other planes through [1-10], at 76.7° (the plane's inclination to (111))"]}, "boundary_energy_J_m2": {"r²SCAN": 0.95, "PBEsol": 0.897, "RPBE": 0.832}, "work_of_separation_J_m2": {"r²SCAN": 5.64, "PBEsol": 5.94, "RPBE": 4.91}, "agreement": "The methods agree on the sign of the boundary's energy, and span 12% of r²SCAN's value. The methods agree on the sign of the work of separation, and span 18% of r²SCAN's value.", "r²SCAN_form": {"about": "A bond joins atoms within 3.8 Å. An atom is disturbed if its nearest shells, of twelve or more atoms, lie, as a root mean square, over a tenth of the shortest bond from their places in either grain. A hole's radius is the distance from its middle to the nearest nucleus. Counts are for one boundary.", "excess_volume_A3_per_A2": 0.09, "repeat_in_coincidence_cells": 1, "repeat's_area_A2": 75.0, "the_boundary's_plane_is": "no mirror or glide plane", "disturbed_atoms_per_nm2": 24.0, "net_bonds_missing_per_nm2": 4.0, "bonds_cut_in_separation_per_nm2": 64.0, "shortest_distances_A": {"bicrystal": {"Mo–Mo": 2.48}, "bulk": {"Mo–Mo": 2.73}}, "roomiest_hole's_radius_A": {"bicrystal": 2.06, "bulk": 1.76}}, "r²SCAN_sites": {"about": "The 12 most disturbed of the boundary's unlike sites, and then the bulk's.", "columns": ["element", "height_over_the_boundary_A", "in_each_repeat", "bonds", "shortest_bond_A", "mean_bond_A", "voronoi_volume_A3", "bader_charge_e"], "rows": [["Mo", -0.75, 1, 12, 2.48, 2.82, 15.2, -0.14], ["Mo", -0.02, 1, 14, 2.48, 2.92, 15.4, -0.01], ["Mo", 0.89, 1, 14, 2.72, 2.93, 16.1, 0.04], ["Mo", 0.28, 1, 14, 2.72, 2.94, 16.2, 0.0], ["Mo", -0.35, 1, 14, 2.73, 2.93, 16.2, 0.01], ["Mo", -1.01, 1, 14, 2.71, 2.93, 16.1, -0.01], ["Mo", 0.63, 1, 14, 2.58, 2.93, 15.6, -0.02], ["Mo", -1.69, 1, 14, 2.71, 2.91, 15.8, 0.02], ["Mo", -0.21, 1, 14, 2.68, 3.02, 17.0, 0.04], ["Mo", 1.49, 1, 14, 2.7, 2.98, 17.2, 0.04], ["Mo", -1.25, 1, 12, 2.53, 2.84, 15.6, -0.12], ["Mo", 1.24, 1, 14, 2.63, 2.94, 15.7, -0.02], ["Mo", "bulk", null, 14, 2.73, 2.91, 15.6, 0.0]]}, "r²SCAN_structure": {"about": "The relaxed bicrystal, in Cartesian Å. One boundary lies at z = 13.86, and the other at about 0.", "cell": [[4.456, 0.0, 0.0], [-2.228, 16.821, 0.0], [-2.228, 0.725, 27.726]], "atoms": ["Mo 1.11 9.22 0.12", "Mo 3.34 2.70 0.26", "Mo -1.11 12.76 0.66", "Mo 1.11 6.55 0.72", "Mo 3.34 0.04 0.92", "Mo -1.11 10.29 1.17", "Mo 1.11 3.86 1.35", "Mo 1.11 14.16 1.60", "Mo -1.11 7.68 1.77", "Mo 1.11 1.18 1.98", "Mo 1.11 11.49 2.22", "Mo 3.34 5.03 2.37", "Mo -1.11 15.34 2.64", "Mo 1.11 8.86 2.81", "Mo 3.34 2.37 3.01", "Mo -1.11 12.68 3.31", "Mo 1.11 6.21 3.42", "Mo 1.11 16.53 3.65", "Mo -1.11 10.02 3.89", "Mo 1.11 3.55 4.04", "Mo 1.11 13.87 4.30", "Mo -1.11 7.38 4.47", "Mo 1.11 0.90 4.68", "Mo 1.11 11.21 4.93", "Mo 3.34 4.73 5.09", "Mo -1.11 15.06 5.34", "Mo 1.11 8.55 5.53", "Mo 3.34 2.07 5.72", "Mo -1.11 12.40 5.97", "Mo 1.11 5.90 6.14", "Mo 1.11 16.23 6.37", "Mo -1.11 9.74 6.58", "Mo 1.11 3.25 6.76", "Mo 1.11 13.57 7.01", "Mo -1.11 7.08 7.19", "Mo 1.11 0.59 7.41", "Mo 1.11 10.92 7.64", "Mo -1.11 4.42 7.80", "Mo -1.11 14.75 8.05", "Mo 1.11 8.27 8.25", "Mo 3.34 1.76 8.44", "Mo -1.11 12.09 8.69", "Mo 1.11 5.61 8.85", "Mo 1.11 15.92 9.09", "Mo -1.11 9.44 9.30", "Mo 1.11 2.95 9.47", "Mo 1.11 13.27 9.73", "Mo -1.11 6.80 9.89", "Mo 1.11 0.29 10.12", "Mo 1.11 10.61 10.35", "Mo -1.11 4.14 10.47", "Mo -1.11 14.45 10.77", "Mo 1.11 7.96 10.96", "Mo 3.34 1.48 11.14", "Mo -1.11 11.79 11.40", "Mo 1.11 5.33 11.55", "Mo 1.11 15.64 11.80", "Mo -1.11 9.14 12.01", "Mo 1.11 2.66 12.17", "Mo 1.11 12.97 12.42", "Mo -1.11 6.53 12.61", "Mo -1.11 16.78 12.85", "Mo 1.11 10.27 13.06", "Mo -1.11 4.06 13.11", "Mo -1.11 14.12 13.51", "Mo 1.11 7.60 13.65", "Mo -1.11 1.68 13.84", "Mo -1.11 11.46 14.15", "Mo 1.11 16.01 14.49", "Mo 1.11 4.00 14.58", "Mo -1.11 8.80 14.76", "Mo 1.11 13.45 15.10", "Mo 1.11 1.35 15.25", "Mo -1.11 6.15 15.36", "Mo 1.11 10.85 15.70", "Mo -1.11 15.52 15.90", "Mo -1.11 3.45 16.02", "Mo 1.11 8.23 16.28", "Mo -1.11 12.90 16.52", "Mo -1.11 0.77 16.72", "Mo 1.11 5.56 16.77", "Mo -1.11 10.26 17.12", "Mo 1.11 14.93 17.37", "Mo 1.11 2.87 17.49", "Mo -1.11 7.60 17.67", "Mo 1.11 12.30 17.99", "Mo -1.11 17.02 18.16", "Mo -1.11 4.95 18.28", "Mo 1.11 9.65 18.58", "Mo -1.11 14.36 18.82", "Mo -1.11 2.29 18.94", "Mo 1.11 7.01 19.14", "Mo -1.11 11.71 19.43", "Mo -3.34 16.43 19.63", "Mo 1.11 4.37 19.73", "Mo -1.11 9.07 20.02", "Mo -3.34 13.78 20.28", "Mo 1.11 1.70 20.41", "Mo -1.11 6.42 20.60", "Mo 1.11 11.12 20.90", "Mo -1.11 15.85 21.09", "Mo -1.11 3.77 21.22", "Mo 1.11 8.48 21.48", "Mo -1.11 13.18 21.77", "Mo -1.11 1.11 21.87", "Mo 1.11 5.84 22.07", "Mo -1.11 10.54 22.36", "Mo -3.34 15.25 22.56", "Mo 1.11 3.19 22.68", "Mo -1.11 7.89 22.92", "Mo -3.34 12.60 23.21", "Mo -1.11 17.35 23.34", "Mo -1.11 5.25 23.51", "Mo 1.11 9.95 23.83", "Mo -1.11 14.67 24.01", "Mo -1.11 2.61 24.13", "Mo 1.11 7.28 24.38", "Mo -1.11 11.98 24.73", "Mo -3.34 16.78 24.77", "Mo 1.11 4.64 24.98", "Mo -1.11 9.32 25.22", "Mo -3.34 14.09 25.48", "Mo 1.11 2.02 25.60", "Mo -1.11 6.70 25.80", "Mo -3.34 11.39 26.14", "Mo -1.11 16.20 26.25", "Mo -1.11 4.10 26.40", "Mo 1.11 8.74 26.74", "Mo -1.11 13.55 26.92", "Mo -1.11 1.54 27.01", "Mo 1.11 6.09 27.35", "Mo -3.34 15.86 27.66"]}, "run_times": ["search for the boundary's low forms, on the learned potential NEP89 (in LAMMPS) and the learned potential PET-MAD, 2 runs: 510 to 516 s each on 16 vCPUs (AMD EPYC).", "r²SCAN relaxation of the bulk, in our DFT code (1 atoms): 12 s on 16 vCPUs (AMD EPYC).", "r²SCAN relaxation of one form of the boundary, with single points of it and of the perfect crystal, in our DFT code (132 atoms): 617 s on 32 vCPUs (AMD EPYC).", "r²SCAN single points of the bicrystal and the perfect crystal, in our DFT code (132 atoms): 2,933 s on 32 vCPUs (AMD EPYC).", "search for the weakest cut, on the learned potential PET-MAD (132 atoms): 105 s on 16 vCPUs (AMD EPYC).", "r²SCAN relaxation and single point of the cleaved cell, in our DFT code, 2 runs (132 atoms): 2,234 to 2,274 s each on 32 vCPUs (AMD EPYC).", "PBEsol relaxation of the bulk, in our DFT code (1 atoms): 13 s on 16 vCPUs (AMD EPYC).", "PBEsol single points of the bicrystal and the perfect crystal, in our DFT code (132 atoms): 1,289 s on 32 vCPUs (AMD EPYC).", "PBEsol single point of the cleaved cell, in our DFT code (132 atoms): 1,032 s on 32 vCPUs (AMD EPYC).", "RPBE relaxation of the bulk, in our DFT code (1 atoms): 13 s on 16 vCPUs (AMD EPYC).", "RPBE single points of the bicrystal and the perfect crystal, in our DFT code (132 atoms): 2,144 s on 32 vCPUs (Intel Xeon).", "RPBE single point of the cleaved cell, in our DFT code (132 atoms): 635 s on 32 vCPUs (AMD EPYC)."]}